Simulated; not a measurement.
{"formula": "CaNiH3BP2O10", "space_group": "C2/c", "property": "phonon spectrum", "method": {"name": "harmonic phonons by finite displacements in r²SCAN+U", "program": "Our DFT code for the forces and phonopy 4.13 for the interpolation, with our own scripts for the force constants and sums", "known_error": "In our tests of r²SCAN, 11 of 136 crystals with a measured structure had an imaginary mode, and in 7 crystals whose lowest mode was at 20i to 73i cm⁻¹, VASP's lay within 9 cm⁻¹ of it."}, "notes": ["The force constants are from frozen waves at 6 distinct wavevectors, on a superlattice that is at least 13 Å across.", "The LO–TO splitting is from Born charges and ε∞ found by perturbation theory in our DFT code with PBEsol+U, on the crystal as relaxed in PBEsol+U, with a U of 6.2 eV on Ni, so the longitudinal modes and the highest frequency are less sure than the rest.", "The optical frequencies at Γ are without the shift of the longitudinal modes.", "The zone's boundary is listed only where a wave doubles the cell.", "The dispersion's lines are in the reciprocal axes of the conventional cell, and run from Γ up to the wave that doubles the primitive cell. A point with * is interpolated, which is least sure for the lowest branches, and can make a real mode imaginary. At ζ = 0 the longitudinal modes have their shift for that direction. Only the lowest and the highest modes are listed, and … stands for the rest.", "A negative frequency is an imaginary one.", "Wavevectors q are in the reciprocal axes of the conventional cell.", "The remaining notes are on the crystal's structure and ground state.", "In our tests on oxides of divalent Mn or Ni, the gap in r²SCAN with a U was mostly too narrow, by up to 1.8 eV.", "r²SCAN+U can choose the wrong magnetic order, or give one to a crystal that really has none."], "caution": "Some of these results are doubtful; see the notes after them.", "values": {"has_imaginary_modes": true, "most_imaginary_frequency_cm-1": -548, "most_imaginary_at": "Γ", "highest_frequency_cm-1": 3693, "optical_frequencies_at_gamma_cm-1": [-548, -461, 114, 115, 124, 124, 133, 134, 145, 156, 157, 160, 166, 169, 172, 183, 185, 191, 198, 198, 209, 209, 211, 232, 235, 239, 243, 245, 246, 270, 278, 297, 308, 317, 319, 322, 327, 351, 360, 364, 374, 406, 408, 417, 440, 440, 454, 463, 466, 474, 478, 480, 486, 502, 520, 529, 540, 553, 565, 568, 599, 606, 606, 614, 625, 628, 645, 657, 668, 726, 742, 823, 844, 934, 943, 963, 966, 987, 989, 1006, 1010, 1045, 1052, 1065, 1092, 1094, 1105, 1108, 1117, 1145, 1147, 1154, 1172, 1184, 1185, 1194, 1228, 1238, 1260, 1543, 1546, 3680, 3683, 3686, 3688], "highest_longitudinal_frequency_at_gamma_cm-1": 3693, "frequencies_at_zone_boundary_cm-1": {"q = (1/2, 1/2, 1/2)": [-512, -361, 80, 92, 94, 103, 114, 119, 125, 129, 138, 138, 158, 161, 164, 170, 174, 177, 178, 189, 190, 202, 202, 205, 213, 216, 220, 231, 242, 249, 258, 265, 273, 276, 288, 295, 315, 324, 326, 340, 343, 347, 362, 375, 390, 409, 412, 429, 436, 443, 463, 473, 477, 487, 488, 516, 518, 524, 537, 541, 548, 559, 590, 599, 607, 615, 616, 637, 637, 643, 659, 683, 733, 735, 823, 843, 934, 955, 962, 978, 987, 990, 1000, 1035, 1054, 1055, 1059, 1094, 1107, 1112, 1128, 1130, 1147, 1154, 1155, 1172, 1191, 1199, 1212, 1220, 1240, 1292, 1542, 1547, 3682, 3683, 3688, 3691], "q = (1/2, 1/2, 0)": [-511, -387, 95, 96, 100, 105, 107, 110, 123, 126, 137, 143, 150, 157, 167, 170, 171, 177, 186, 189, 192, 198, 199, 204, 218, 222, 225, 226, 237, 238, 252, 259, 277, 287, 293, 296, 312, 324, 329, 330, 342, 353, 367, 377, 401, 404, 415, 423, 444, 446, 448, 475, 475, 488, 492, 497, 516, 525, 533, 541, 548, 565, 593, 599, 605, 607, 619, 630, 636, 642, 660, 690, 730, 736, 827, 839, 940, 943, 972, 973, 987, 991, 992, 1046, 1054, 1062, 1073, 1080, 1102, 1106, 1128, 1134, 1145, 1153, 1154, 1179, 1187, 1197, 1212, 1220, 1229, 1301, 1545, 1545, 3682, 3683, 3689, 3691], "q = (1, 0, 0)": [-476, -421, 87, 90, 107, 110, 111, 129, 134, 138, 146, 146, 148, 150, 150, 163, 164, 183, 185, 186, 190, 198, 210, 214, 227, 227, 234, 235, 251, 253, 253, 256, 266, 274, 274, 284, 292, 306, 333, 339, 347, 365, 369, 372, 395, 402, 413, 423, 428, 432, 464, 465, 478, 493, 496, 507, 520, 524, 537, 544, 544, 558, 591, 594, 606, 610, 615, 628, 644, 659, 670, 679, 732, 740, 833, 833, 949, 956, 965, 975, 982, 986, 1002, 1018, 1052, 1060, 1071, 1091, 1099, 1105, 1121, 1133, 1154, 1161, 1166, 1178, 1194, 1200, 1218, 1230, 1244, 1258, 1542, 1549, 3680, 3686, 3690, 3692], "q = (0, 0, 1/2)": [-448, -448, 65, 65, 83, 83, 105, 105, 130, 130, 138, 138, 156, 156, 160, 160, 169, 169, 182, 182, 190, 190, 204, 204, 216, 216, 228, 228, 243, 243, 269, 269, 276, 276, 304, 304, 328, 328, 334, 334, 353, 353, 377, 377, 400, 400, 444, 444, 448, 448, 462, 462, 474, 474, 497, 497, 516, 516, 536, 536, 554, 554, 595, 595, 608, 608, 618, 618, 640, 640, 665, 665, 732, 732, 833, 833, 936, 936, 969, 969, 991, 991, 1003, 1003, 1066, 1066, 1073, 1073, 1098, 1098, 1133, 1133, 1151, 1151, 1170, 1170, 1182, 1182, 1210, 1210, 1264, 1264, 1546, 1546, 3682, 3682, 3687, 3687], "q = (1, 0, 1/2)": [-437, -437, 106, 106, 108, 108, 126, 126, 136, 136, 141, 141, 149, 149, 166, 166, 168, 168, 172, 172, 196, 196, 211, 211, 222, 222, 222, 222, 240, 240, 269, 269, 276, 276, 285, 285, 312, 312, 329, 329, 352, 352, 376, 376, 400, 400, 409, 409, 436, 436, 456, 456, 484, 484, 506, 506, 518, 518, 540, 540, 549, 549, 597, 597, 604, 604, 624, 624, 658, 658, 671, 671, 733, 733, 837, 837, 945, 945, 979, 979, 994, 994, 1003, 1003, 1054, 1054, 1083, 1083, 1098, 1098, 1139, 1139, 1157, 1157, 1168, 1168, 1191, 1191, 1237, 1237, 1245, 1245, 1545, 1545, 3682, 3682, 3691, 3691]}, "dispersion_cm-1": {"(ζ, 0, 0)": {"ζ = 0": [-517, -461, 0, 0, 0, 114, 116, 124, 124, 134, 135, 145, 156, 158, 159, 166, 169, "…", 1547, 3683, 3686, 3688, 3688], "ζ = 1/2*": [-475, -459, 58, 68, 109, 115, 116, 121, 134, 143, 144, 148, 148, 154, 157, "…", 1548, 3681, 3686, 3689, 3689], "ζ = 1": [-476, -421, 87, 90, 107, 110, 111, 129, 134, 138, 146, 146, 148, 150, 150, 163, "…", 1549, 3680, 3686, 3690, 3692]}, "(0, ζ, 0)": {"ζ = 0": [-548, -236, 0, 0, 0, 114, 115, 124, 124, 133, 138, 148, 156, 157, 159, 167, 169, "…", 1547, 3680, 3683, 3688, 3692], "ζ = 1/2*": [-509, -343, 72, 80, 107, 111, 117, 123, 129, 129, 137, 141, 147, 153, 155, "…", 1547, 3680, 3684, 3689, 3691], "ζ = 1": [-476, -421, 87, 90, 107, 110, 111, 129, 134, 138, 146, 146, 148, 150, 150, 163, "…", 1549, 3680, 3686, 3690, 3692]}, "(0, 0, ζ)": {"ζ = 0": [-461, -445, 0, 0, 0, 114, 116, 124, 124, 133, 134, 145, 156, 158, 159, 166, 169, "…", 1547, 3681, 3683, 3686, 3688], "ζ = 1/4*": [-456, -445, 36, 41, 71, 100, 107, 113, 119, 127, 139, 140, 149, 162, 162, "…", 1546, 3681, 3682, 3686, 3688], "ζ = 1/2": [-448, -448, 65, 65, 83, 83, 105, 105, 130, 130, 138, 138, 155, 155, 160, 160, 169, 169, 182, 182, 190, 190, 204, 204, 216, 216, 228, 228, 243, 243, "…", 1210, 1210, 1264, 1264, 1546, 1546, 3682, 3682, 3687, 3687]}}, "density_of_states": {"bin_width_cm-1": 200, "percent_of_modes": [19, 21, 18, 10, 8, 14, 4, 2, 0, 0, 0, 0, 0, 0, 0, 0, 0, 0, 4], "percent_imaginary": 1.9}, "mean_frequency_cm-1": null, "zero_point_energy_meV_per_atom": null, "vibrational_entropy_J_per_K_mol_atoms": null, "isochoric_heat_capacity_J_per_K_mol_atoms": null}, "structure": {"cell": {"a": 10.275, "b": 8.308, "c": 9.156, "beta": 116.02}, "sites": [["Ca", "4e", 0, 0.1262, 0.25], ["Ni", "4c", 0.25, 0.25, 0], ["H", "4d", 0.25, 0.25, 0.5], ["H", "8f", 0.0149, 0.3253, 0.5828], ["B", "4e", 0, 0.5254, 0.25], ["P", "8f", 0.2168, 0.0664, 0.673], ["O", "8f", 0.0589, 0.3831, 0.8998], ["O", "8f", 0.1153, 0.4124, 0.2558], ["O", "8f", 0.1573, 0.1902, 0.5291], ["O", "8f", 0.1625, 0.1039, 0.7985], ["O", "8f", 0.1645, 0.1032, 0.1134]], "relaxed_in": "r²SCAN+U (U = 2.4 eV on Ni)", "starting_structure": "a measured one from the Crystallography Open Database"}, "ground_state": {"method": "r²SCAN+U", "program": "our DFT code", "energy_above_hull_meV_per_atom": 0, "magnetic_order": "antiferromagnetic"}, "notes_on_the_results": {"notes": ["There are imaginary modes at 6 of the 6 wavevectors that were calculated. The lowest calculated mode is 548i cm⁻¹ at Γ. It has 60% of its kinetic energy on H, 22% on P and 10% on O. H moves furthest. So the crystal would distort at 0 K, unless zero-point motion prevents it. Heat can make such a structure stable, which harmonic phonons can't show.", "The sums over the modes don't count as values, since they need every mode to be real. With every imaginary mode, which is 1.9% of all, taken as a real one of the same size, the sums over the zone give a mean frequency of 689 cm⁻¹, a zero-point energy of 128.1 meV per atom, and at 298 K an entropy of 13.1 and a heat capacity of 14.2 J/(K·mol of atoms). The lowest gap in the spectrum runs from 690 to 725 cm⁻¹.", "The forces are those of its calculated antiferromagnetic order at 0 K."]}, "run_times": {"this_property": ["Our DFT code, r²SCAN+U single point, 257 runs (spin-polarised): from 23 s (36 atoms, 4×4×4 k-mesh) to 2.2 min (72 atoms, 32 k-points) on 16 vCPUs, summing to 4.3 h.", "Our DFT code, PBEsol+U single point, 2 runs (36 atoms, spin-polarised): 16 s (32 k-points) and 35 s (128 k-points) on 16 vCPUs (AMD EPYC).", "Our DFT code, PBEsol+U relaxation (36 atoms, 32 k-points, spin-polarised, 7 steps): 20 s on 16 vCPUs (AMD EPYC).", "Our DFT code, PBEsol+U single point with band energies, 2 runs (36 atoms, 128 k-points, spin-polarised): 50 s (bands at 86 k-points) and 59 s (bands at 136 k-points) on 16 vCPUs (AMD EPYC).", "Our DFT code, PBEsol+U DFPT permittivity and Born charges with their ground state (36 atoms, 32 k-points, further k-points of its own for the field's response, spin-polarised): 67 s on 16 vCPUs (AMD EPYC).", "phonopy, phonon spectrum and thermal properties from given force constants (36 atoms): 14 s on 4 vCPUs (AMD EPYC).", "phonopy, phonon density of states from given force constants (36 atoms): 6 s on 4 vCPUs (AMD EPYC).", "phonopy, phonon dispersion from given force constants (36 atoms): 3 s on 4 vCPUs (AMD EPYC).", "Together these used 71 vCPU-hours."]}}